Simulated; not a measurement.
{"formula": "Pd6Au5Ga", "space_group": "Immm", "property": "orbital make-up of the electronic states", "method": {"name": "r²SCAN, with Löwdin's projections of the states", "program": "our DFT code", "known_error": "In our tests on 61 crystals, our DFT code and VASP agreed within 0.05 eV on a centre and 1 point on a share nine times in ten, but another choice of orbitals often changes a share by 10 to 60% of itself, and typically moves a centre by 0.1 eV, or by 0.3 for an early metal's d and 0.7 for a metal's p."}, "notes": ["Our DFT code projects the states on free atoms' orbitals, made orthogonal by Löwdin's method, and our own script averages over energy, so counts and shares are approximate.", "A shell's centre is the mean energy of the middle 80% of its filled states, over all its element's atoms, and its marks are the means around their 10% and 90% points. Its count includes its share of the bonds, so a formally empty shell has one too.", "Energies are from the Fermi level, and states are counted down to −12 eV, or −17 for Ga 4s and Ga 4p. A shell may have gaps between its marks, so its centre is a mean and needn't be a level. Weight in a distant band can pull a mark far out, and the centre too.", "Densities of states are of both spins, and are converged to about 5%, except beside narrow peaks and in dips. Those at the Fermi level are averaged over about 0.1 eV, so beside a steep edge they take in its tail.", "The rest of the states lies in shells that aren't named, such as most elements' outer s, or in no orbital, as between the atoms. Most metals' empty p shells aren't projected on, so their neighbours' counts and shares take in part of that weight.", "These states are calculated without spin–orbit coupling, which would split Au 5d."], "structure": {"cell": {"a": 4.357, "b": 6.835, "c": 12.87}, "sites": [["Pd", "4g", 0, 0.2823, 0], ["Pd", "8l", 0, 0.2315, 0.3428], ["Au", "2b", 0, 0.5, 0.5], ["Au", "4i", 0, 0, 0.1596], ["Au", "4j", 0.5, 0, 0.3172], ["Ga", "2c", 0.5, 0.5, 0]], "relaxed_in": "r²SCAN", "starting_structure": "a calculated one from the Alexandria database"}, "values": {"filled_shells": {"Pd 4d": {"electrons_per_atom": 9.4, "centre_eV": -2.37, "lower_mark_eV": -5.0, "upper_mark_eV": -0.8}, "Au 5d": {"electrons_per_atom": 9.7, "centre_eV": -3.89, "lower_mark_eV": -5.5, "upper_mark_eV": -1.4}, "Ga 4s": {"electrons_per_atom": 1.2, "centre_eV": -6.94, "lower_mark_eV": -8.5, "upper_mark_eV": -1.8}, "Ga 4p": {"electrons_per_atom": 2.0, "centre_eV": -3.97, "lower_mark_eV": -6.2, "upper_mark_eV": -1.2}}, "states_at_the_fermi_level_per_eV_per_atom": 0.26, "mean_states_per_eV_per_atom_in_ranges_from_the_fermi_level": {"−1.5 to 0 eV": 1.35, "−0.3 to 0 eV": 0.31, "0 to 0.3 eV": 0.24, "0 to 1.5 eV": 0.27}, "shares_at_the_fermi_level_percent": {"Pd 4d": 42, "Au 5d": 16, "Ga 4p": 8, "Ga 4s": 2, "the rest": 32}, "states_at_the_fermi_level_per_eV_per_atom_of_its_element": {"Pd 4d": 0.22, "Au 5d": 0.099, "Ga 4s": 0.075, "Ga 4p": 0.25}}, "ground_state": {"method": "r²SCAN", "program": "our DFT code", "energy_above_hull_meV_per_atom": 0, "magnetic_order": "none"}, "notes_on_the_results": {"notes": ["Within 1.5 eV of the Fermi level the density of states, per eV and atom and averaged over about 0.1 eV, is highest (2.31) at the lower end of that range. Within 1.5 eV of the Fermi level it is lowest (0.22) at +0.45 eV."]}, "run_times": {"this_property": ["Our DFT code, r²SCAN single point with density of states (12 atoms, 9×9×9 k-mesh, 16×16×16 k-mesh for the density of states): 70 s on 16 vCPUs (AMD EPYC)."]}}